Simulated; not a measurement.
{"formula": "CaRu6As4", "space_group": "P-6m2", "property": "relaxed structure and formation energy", "method": {"name": "r²SCAN", "program": "dft", "known_error": "On compounds other than oxides and halides in our tests, it missed measured formation enthalpies by 0.06 eV per atom and volumes by 1.6% on average. Its competing phases and elements may have used any of our builds. Put on one zero, their energies agreed within 0.13 meV per atom in nine of ten, but about one magnetic run in fifty ended in another state."}, "notes": ["A learned potential took the relaxation's first steps, and DFT finished it. No distortion of lower symmetry was looked for, except any that an order of spins or orbitals brings, so the crystal may be unstable against one.", "The hull is built from a list of measured and predicted phases of these elements, in the same method. Most of those were relaxed by a learned potential and then loosely by DFT, which in a few left the potential's cell as it was.", "In our tests the cohesive energies of 22 transition metals missed by 0.4 eV per atom on average, and a compound carries its elements' errors in proportion.", "The states at the Fermi level are averaged over about 0.1 eV.", "A label such as Ru1 counts that element's sites, in the structure's order.", "The formation energy is relative to fcc Ca, hcp Ru and black As (not its usual form).", "Our list of phases has no other structure of this formula, so none was compared."], "structure": {"cell": {"a": 7.167, "c": 3.794}, "sites": [["Ca", "1a", 0, 0, 0], ["Ru", "3j", 0.5375, 0.4625, 0], ["Ru", "3k", 0.2023, 0.7977, 0.5], ["As", "1c", "1/3", "2/3", 0], ["As", "3k", 0.8124, 0.1876, 0.5]], "relaxed_in": "r²SCAN", "before_relaxation": {"source": "a calculated one from the Alexandria database", "space_group": "P-6m2", "cell": {"a": 7.217, "c": 3.832}, "sites": [["Ca", "1a", 0, 0, 0], ["Ru", "3j", 0.5371, 0.4629, 0], ["Ru", "3k", 0.2019, 0.7981, 0.5], ["As", "1c", "1/3", "2/3", 0], ["As", "3k", 0.8111, 0.1889, 0.5]]}}, "values": {"formation_energy_eV_per_atom": -0.404, "energy_above_hull_meV_per_atom": 53, "cohesive_energy_eV_per_atom": 5.07, "band_gap_eV": 0.0, "states_at_fermi_level_per_eV_per_atom": 0.45, "unenhanced_sommerfeld_coefficient_mJ_per_K2_per_mol_of_atoms": 1.07, "density_g_per_cm3": 9.31, "volume_Å3_per_atom": 15.34, "magnetic_order": "none", "dimensions_of_bonding": 3, "is_polar": false, "nearest_neighbours_Å": {"Ru–As": 2.43, "Ca–As": 3.0}, "neighbours": {"Ca": "6 As at 3.00 Å and 6 Ru at 3.15 Å [CaAs₆ trigonal prism]", "Ru1": "5 As (1 at 2.53 and 4 at 2.56 Å) and 6 Ru (2 at 2.78 and 4 at 2.92 Å)", "Ru2": "4 As (2 at 2.43 and 2 at 2.50 Å), 6 Ru (2 at 2.82 and 4 at 2.92 Å) and 2 Ca at 3.15 Å [RuAs₄ tetrahedron, angles 99 to 112°]", "As1": "9 Ru (6 at 2.50 and 3 at 2.53 Å)", "As2": "6 Ru (2 at 2.43 and 4 at 2.56 Å) and 2 Ca at 3.00 Å"}, "shortest_distances_of_other_pairs_Å": {"Ca–Ca": 3.79}, "lowest_mixture_of_other_formulas": [{"formula": "CaRu2As2", "space_group": "I4/mmm", "share_of_atoms": 0.455, "formation_energy_eV_per_atom": -0.736, "structure_is_from": "the Materials Project"}, {"formula": "RuAs2", "space_group": "Pnnm", "share_of_atoms": 0.273, "formation_energy_eV_per_atom": -0.451, "structure_is_from": "the Materials Project"}, {"formula": "Ru", "share_of_atoms": 0.273}], "energy_above_that_mixture_meV_per_atom": 53}, "notes_on_the_results": {"notes": ["Through its 6 As, Ca shares faces with 2 Ca, edges with 12 Ru, and corners with 12 Ru. Through its 5 As, Ru1 shares edges with 2 Ca and 8 Ru, and corners with 4 Ca and 12 Ru (Ru–As–Ru 120 to 134°). Through its 4 As, Ru2 shares edges with 2 Ca and 6 Ru, and corners with 14 Ru (Ru–As–Ru 99 to 142°).", "No lower state came from starting with parallel spins."]}, "run_times": {"relaxation_and_ground_state": ["The learned potential PET-MAD, first guess at the structure, which DFT may not use (11 atoms): 13 s on 4 vCPUs (Intel Xeon).", "r²SCAN single point, 5 runs (11 atoms): from 7 s (225 k-points, light settings) to 27 s (637 k-points) on 4 vCPUs (AMD EPYC), summing to 80 s.", "r²SCAN relaxation (11 atoms, 270 k-points, 5 steps): 19 s on 4 vCPUs (AMD EPYC).", "r²SCAN single point with band energies (11 atoms, 396 k-points, bands at 128 k-points): 13 s on 16 vCPUs (AMD EPYC).", "Together these used 11 vCPU-minutes."]}}